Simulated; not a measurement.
{"formula": "Ag2CrV2S6", "space_group": "C2/m", "property": "orbital make-up of the electronic states", "method": {"name": "r²SCAN, with Löwdin's projections of the states", "program": "our DFT code", "known_error": "In our tests on 61 crystals, our DFT code and VASP agreed within 0.05 eV on a centre and 1 point on a share nine times in ten, but another choice of orbitals often changes a share by 10 to 60% of itself, and typically moves a centre by 0.1 eV, or by 0.3 for an early metal's d and 0.7 for a metal's p."}, "notes": ["Our DFT code projects the states on free atoms' orbitals, made orthogonal by Löwdin's method, and our own script averages over energy, so counts and shares are approximate.", "A shell's centre is the mean energy of the middle 80% of its filled states, over all its element's atoms, and its marks are the means around their 10% and 90% points. Its count includes its share of the bonds, so a formally empty shell has one too.", "The shares of the highest filled and the lowest empty state are means over any states that are degenerate with them. Those within 0.3 eV can differ, since a flatter band nearby can outweigh that state.", "The rest of the states lies in shells that aren't named, such as most elements' outer s, or in no orbital, as between the atoms. Most metals' empty p shells aren't projected on, so their neighbours' counts and shares take in part of that weight.", "The remaining notes are on the crystal's structure and ground state.", "r²SCAN can choose the wrong magnetic order, or give one to a crystal that really has none."], "caution": "The crystal's structure or ground state is in some doubt; see the notes after the results.", "values": {"filled_shells": {"Ag 4d": {"electrons_per_atom": 9.8, "centre_eV": -3.83, "lower_mark_eV": -5.2, "upper_mark_eV": -2.6}, "Cr 3d": {"electrons_per_atom": 4.8, "centre_eV": -2.42, "lower_mark_eV": -5.9, "upper_mark_eV": -0.9}, "V 3d": {"electrons_per_atom": 3.7, "centre_eV": -2.36, "lower_mark_eV": -6.2, "upper_mark_eV": -0.3}, "S 3p": {"electrons_per_atom": 4.6, "centre_eV": -3.38, "lower_mark_eV": -5.6, "upper_mark_eV": -1.4}}, "shares_within_0.3_eV_of_the_valence_band_top_percent": {"V 3d": 67, "S 3p": 20, "Cr 3d": 7, "Ag 4d": 1, "the rest": 5}, "shares_within_0.3_eV_of_the_conduction_band_bottom_percent": {"V 3d": 72, "S 3p": 21, "Cr 3d": 2, "Ag 4d": 1, "the rest": 4}, "shares_of_the_highest_filled_state_percent": {"V 3d": 67, "S 3p": 24, "Cr 3d": 6, "Ag 4d": 1, "the rest": 3}, "shares_of_the_lowest_empty_state_percent": {"V 3d": 85, "S 3p": 9, "Cr 3d": 5, "the rest": 2}}, "structure": {"cell": {"a": 5.839, "b": 10.261, "c": 7.54, "beta": 104.27}, "sites": [["Ag", "4g", 0, 0.1646, 0], ["Cr", "2c", 0, 0, 0.5], ["V", "4h", 0, 0.3583, 0.5], ["S", "4i", 0.3922, 0, 0.703], ["S", "8j", 0.1058, 0.1708, 0.3228]], "relaxed_in": "r²SCAN", "starting_structure": "a calculated one from the Alexandria database"}, "ground_state": {"method": "r²SCAN", "program": "our DFT code", "energy_above_hull_meV_per_atom": 34, "magnetic_order": "antiferromagnetic"}, "notes_on_the_results": {"notes": ["Energies are from the valence-band top, and states are counted down to −12 eV, or −17 for Cr 3d, V 3d and S 3p. A shell may have gaps between its marks, so its centre is a mean and needn't be a level. Weight in a distant band can pull a mark far out, and the centre too.", "The remaining notes are on the crystal's structure and ground state.", "Calculated moments can open a gap as narrow as this crystal's in one that is really a metal, as r²SCAN's do in TaSe₂, though a real gap may also be wider."]}, "run_times": {"this_property": ["Our DFT code, r²SCAN single point with density of states (22 atoms, 60 k-points, 480-point k-mesh for the density of states, spin-polarised): 2.4 min on 16 vCPUs (AMD EPYC)."]}}